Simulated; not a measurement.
{"formula": "Mg3Ga4", "space_group": "Immm", "property": "electric field gradients and quadrupole couplings", "method": {"name": "r²SCAN", "program": "dft", "known_error": "In our tests on 74 crystals, 83 quadrupole couplings of various elements lay typically 10% from the measured ones, and within 25% four times in five, though small ones can be far off."}, "notes": ["The gradients are for atoms at rest. Vzz is the tensor's principal value of largest size. A coupling is the size of eQVzz/h, for the isotope's tabulated quadrupole moment Q (Stone, IAEA, INDC(NDS)-0833, 2021). A site's number counts its element's sites in the structure's order."], "caution": "Some of these results are doubtful; see the notes after them.", "values": {"sites": {"Mg1": {"Vzz_1e21_V_per_m2": -0.06, "asymmetry": 0.54, "isotope": "25Mg", "quadrupole_coupling_size_MHz": 0.294, "highest_NQR_line_MHz": 0.084}, "Mg2": {"Vzz_1e21_V_per_m2": 0.3, "asymmetry": 0.41, "isotope": "25Mg", "quadrupole_coupling_size_MHz": 1.46, "highest_NQR_line_MHz": 0.426}, "Ga1": {"Vzz_1e21_V_per_m2": 2.72, "asymmetry": 0.29, "Vzz_axis": "along a (towards a neighbouring Ga)", "isotope": "69Ga", "quadrupole_coupling_size_MHz": 11.2, "highest_NQR_line_MHz": 5.7}, "Ga2": {"Vzz_1e21_V_per_m2": -3.39, "asymmetry": 0.22, "Vzz_axis": "along b", "isotope": "69Ga", "quadrupole_coupling_size_MHz": 14.0, "highest_NQR_line_MHz": 7.06}}}, "structure": {"cell": {"a": 3.062, "b": 3.972, "c": 21.216}, "sites": [["Mg", "2a", 0, 0, 0], ["Mg", "4i", 0, 0, 0.144], ["Ga", "4i", 0, 0, 0.2817], ["Ga", "4i", 0, 0, 0.4285]], "relaxed_in": "r²SCAN", "starting_structure": "a calculated one from the Alexandria database"}, "ground_state": {"method": "r²SCAN", "program": "dft", "energy_above_hull_meV_per_atom": 74, "magnetic_order": "none"}, "notes_on_the_results": {"notes": ["By Löwdin's projections, Ga1's p orbital along the axis of Vzz holds 0.68 electrons, and the two across it 0.82 each on average; Ga2's p orbital along the axis of Vzz holds 1.11 electrons, and the two across it 0.84 each on average. These counts move charge from anions to cations, so they compare only between sites with like neighbours, and to about 0.03 electron. In our tests such counts followed large changes of a gradient, but not always those of about 10%.", "At Mg1 and Mg2, a coarser mesh of k-points may change the gradient by up to a quarter, or by 0.04 × 10²¹ V/m² where it is small."]}, "run_times": {"this_property": ["r²SCAN single point with electric field gradients, 2 runs (7 atoms): 12 s (1,536 k-points) and 20 s (3,136 k-points) on 16 vCPUs (AMD EPYC).", "r²SCAN single point (7 atoms, 784 k-points): 25 s on 4 vCPUs (AMD EPYC).", "Together these used 10 vCPU-minutes."]}}